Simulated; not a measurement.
{"formula": "BaNiSb2", "space_group": "Cmcm", "property": "plasma frequency and Fermi velocity", "method": {"name": "r²SCAN+rVV10", "program": "The DFT code and BoltzTraP2 26.3.1", "known_error": "In our tests on 28 metals, its plasma frequencies missed the measured ones by 13% in the median and were mostly too high, most of all in the magnets Fe and FeSn, at 1.7 and 2.6 times the measured."}, "notes": ["BoltzTraP2 interpolated the bands from 8368 irreducible k-points. The sums over the Fermi surface are at 300 K, without spin–orbit coupling. The plasma frequency is Drude's, unscreened. All electrons are taken to have one mean free path λ, which isn't calculated. Correlations that make electrons heavier are left out."], "structure": {"cell": {"a": 4.838, "b": 17.941, "c": 4.779}, "sites": [["Ba", "4c", 0, 0.1056, 0.25], ["Ni", "4c", 0, 0.3085, 0.25], ["Sb", "4c", 0, 0.4503, 0.25], ["Sb", "4c", 0, 0.7497, 0.25]], "relaxed_in": "r²SCAN+rVV10", "starting_structure": "a calculated one from the Alexandria database"}, "values": {"plasma_frequency_eV": 3.02, "rms_fermi_velocity_1e5_m_per_s": 4.94, "resistivity_times_mean_free_path_1e-16_ohm_m2": 29.0, "lowest_plasma_frequency_eV": 2.08, "highest_plasma_frequency_eV": 3.54, "resistivity_times_mean_free_path_along_best_axis_1e-16_ohm_m2": 21.3, "resistivity_times_mean_free_path_along_worst_axis_1e-16_ohm_m2": 57.4}, "ground_state": {"method": "r²SCAN+rVV10", "program": "dft", "energy_above_hull_meV_per_atom": 7, "magnetic_order": "none"}, "notes_on_the_results": {"notes": ["The plasma frequency is 3.54 eV along c, 3.24 along a and 2.08 along b, with a root mean square of 3.02. On their own k-mesh, these sums have 0.37 states per eV and atom at the Fermi level.", "The resistivity times λ is 21.3 × 10⁻¹⁶ Ω m² along c, 25.7 along a and 57.4 along b, with a harmonic mean of 29.0."]}, "run_times": {"this_property": ["r²SCAN+rVV10 single point with band energies, 16 runs (8 atoms, 224 k-points): from 11 s (bands at 79 k-points) to 73 s (bands at 1,674 k-points) on 16 vCPUs (AMD EPYC), summing to 8.9 min.", "BoltzTraP2, band interpolation and Boltzmann transport, 5 runs (8 atoms): from 5 s (5 bands, 79 irreducible k-points) to 57 s (6 bands, 2,996 irreducible k-points) on 4 vCPUs (AMD EPYC), summing to 85 s.", "BoltzTraP2, band interpolation and Boltzmann transport (8 atoms, 6 bands, 8,368 irreducible k-points): 3.8 min on 32 vCPUs (Intel Xeon).", "Together these used 4.5 vCPU-hours."]}}